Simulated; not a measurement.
{"formula": "PtO2", "space_group": "Pa-3", "property": "elastic stiffness", "method": {"name": "r²SCAN, from the stresses under strains of about 2% with the atoms relaxed, at 0 K", "program": "dft", "known_error": "In our tests of r²SCAN on semiconductors and insulators without moments, the bulk modulus was typically 6% from the measured one (167 crystals), and the shear modulus 4%, mostly too high (57)."}, "notes": ["The constants are the independent ones, in Voigt's notation.", "The first three moduli are a polycrystal's, as Hill's means of Reuss's and Voigt's bounds, and they give the sound speeds and the Debye temperature. The hydrostatic bulk modulus is a single crystal's, in the limit of zero pressure. The minimum conductivity is Cahill's estimate of what vibrations alone would carry in the same solid fully disordered, at high temperature, and isn't the crystal's.", "An elastically stable crystal can still have unstable vibrations.", "The values leave out spin–orbit coupling.", "The remaining notes are on the crystal's structure and ground state.", "A real form can lie above another if it is made at high pressure or temperature. DFT can also misrank two forms, as r²SCAN puts rutile above anatase, and hcp Co above bcc."], "caution": "The crystal's structure or ground state is in some doubt; see the notes after the results.", "structure": {"cell": {"a": 4.919}, "sites": [["Pt", "4a", 0, 0, 0], ["O", "8c", 0.3443, 0.3443, 0.3443]], "relaxed_in": "r²SCAN", "starting_structure": "a calculated one from the Materials Project"}, "values": {"bulk_modulus_GPa": 289, "shear_modulus_GPa": 148, "young_modulus_GPa": 378, "poisson_ratio": 0.28, "elastically_stable": true, "elastic_constants_GPa": {"C11": 431, "C12": 218, "C44": 183}, "density_g_per_cm3": 12.7, "hydrostatic_bulk_modulus_GPa": 289, "bulk_modulus_bounds_GPa": [289, 289], "shear_modulus_bounds_GPa": [142, 153], "universal_anisotropy_index": 0.36, "bulk_over_shear_modulus": 1.96, "young_moduli_along_x_y_z_GPa": [285, 285, 285], "linear_compressibilities_along_x_y_z_per_TPa": [1.15, 1.15, 1.15], "longitudinal_sound_speed_km_per_s": 6.19, "transverse_sound_speed_km_per_s": 3.41, "mean_sound_speed_km_per_s": 3.8, "debye_temperature_K": 527, "minimum_lattice_thermal_conductivity_W_per_m_K": 1.6}, "measured": ["Measured: bulk modulus 314 GPa.", "Measured on PtO2 (P-3m1): density 10.2 g/cm³.", "Measured on PtO2 (phase not stated): density 10200 kg/m³, or 10.2 g/cm³ (298 K)."], "ground_state": {"method": "r²SCAN", "program": "dft", "energy_above_hull_meV_per_atom": 54, "magnetic_order": "none"}, "notes_on_the_results": {"notes": ["The remaining notes are on the crystal's structure and ground state.", "The crystal lies 54 meV per atom above another structure of this formula, a measured one (COD 1530633) in space group Pnnm.", "In r²SCAN, a gap as narrow as this crystal's is often half the real one, or less."]}, "run_times": {"this_property": ["r²SCAN relaxation in a fixed cell for the elastic constants, 2 runs (12 atoms, 14×14×14 k-mesh, 4 steps): 2.3 to 2.8 min each on 16 vCPUs (AMD EPYC)."]}}